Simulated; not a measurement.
{"property": "core-level binding energies and their shifts (XPS)", "surface": "bare α-Al₂O₃(0001)", "species": "AlCl3 (aluminium trichloride), adsorbed whole. Its Al is bonded to 3 O of the surface; 3 of its Cl are each bonded to 1 Al of the surface.", "structure_from": "r²SCAN+rVV10 in our DFT code relaxed it, after a search with a learned potential. It's the lowest structure found in which the adsorbate stays whole, and its reactions, which may lead lower, weren't searched for. In that functional it lies at -5.70 eV from the clean slab and the free adsorbate.", "series": ["Core levels after adsorption of the methylaluminium chlorides on bare α-Al₂O₃(0001), changing the number of Cl", "Core levels after adsorption of compounds of Al on bare α-Al₂O₃(0001), changing the ligands", "Core levels after adsorption of the compounds MCl3 on bare α-Al₂O₃(0001), changing the central atom M", "Core levels after adsorption of AlCl3 on bare oxides, changing the oxide", "Core levels after adsorption of AlCl3 on bare Al₂O₃, changing its form and face", "Core levels after adsorption of AlCl3 on α-Al₂O₃(0001), changing how the surface is ended"], "slab": "The slab was cut from the bulk crystal, with 4 Al–O₃–Al layers, of which the lowest is held. Its back is bare and relaxed. Here its cell has 57 Al, 84 O and 3 Cl in all, on 1.37 nm², which makes 0.73 of the added species per nm².", "definition": "A binding energy is the energy that takes one electron out of that atom's core shell, with the other electrons relaxed and the nuclei held, as in the main line of an X-ray photoelectron spectrum (XPS). It counts from the clean face's vacuum level, with the substrate's own lines held where they are on the clean face, as spectra are aligned in practice. A measured spectrum counts from the sample's Fermi level, and so lies several eV lower, so it's the distances between the lines here, the substrate's included, that compare with one. A shift is this line less the other, so that a positive one is a higher binding energy. Its initial-state part is the change in the depth of the shell's Kohn–Sham level without a hole, and its final-state part is the rest, which is negative where the hole is better screened. Satellites, multiplets and vibrations are left out.", "method": "Plane-wave PAW DFT in VASP 6.6.1, in r²SCAN, HSE06 and PBEsol, all on that one structure, with a cutoff of 450 eV, real-space projectors, Gaussian smearing of 0.05 eV, the Γ point, and the Coulomb kernel cut off across the vacuum. The PAW files are Al_GW, O and Cl_GW. Each energy is the difference of two self-consistent total energies, with and without the hole (ΔSCF). The hole is spherical and has no spin, and the rest of the core is frozen. The runs have no spin. The electron leaves the slab. Our own classical correction turns the thin slab, with a hole in every cell, into a thick solid with one hole. It treats the hole as a charge in a layered dielectric (after Komsa and Pasquarello, Phys. Rev. Lett. 110, 095505, 2013), whose permittivity is the slab's own answer to a field in r²SCAN. With a hole the bands' fillings are held, with few or no empty bands, so VASP's warnings of too few bands and of their order are expected. The energy is minimised until a step gains under 3 meV, or for at most 16 steps (twice, if those still gain over 30), in PBEsol from the ground state's orbitals, and then in each other functional from the last one's. That aims at the state which grows out of the ground state, though where the hole pulls an empty level down, electrons can drift into it. Charges are Bader's, from critic2, and count the hole's own. They're only a rough guide to a shift, since a hole makes its atom's basin swell, and the border between two atoms of one element moves easily. So a species' gain of Bader electrons overstates what the hole draws from the slab, most of all where its atom is bonded to the surface. A bond here is a distance within about 0.4 Å of the sum of two covalent radii.", "scale": "The calculation gives only differences, so each functional is made to match one measured line of each element, which no shift depends on: Al 2p3/2 at 72.7 eV from the Fermi level in aluminium (as given by Preobrajenski et al., 2021), with HSE06 made to match r²SCAN on AlCl3 gas instead; Cl 2p3/2 at 207.39 eV in HCl gas (as given by Beach, 1985); O 1s at 539.9 eV in H2O gas (as given by Ozaki et al., 2016). ", "known_errors": "Our lab check was on OH, water and small molecules on oxides, half of them on TiO₂. r²SCAN missed 14 measured shifts between two lines of one element in one sample by 0.30 eV on average, or 11% of their mean size (HSE06 by 0.31 eV and PBEsol by 0.29 eV), and by 1.1 at most, and had the right sign in 14 of the 14 of 0.2 eV or more. It missed 4 distances between lines of unlike elements by 0.34 eV on average, or 0.16% (HSE06 by 0.26 eV and PBEsol by 0.53 eV), and by 0.5 at most. That met our own marks. It had no case like this one, with such a species on this sort of substrate, so these values' errors may be larger. The scale of Al is set in a metallic crystal, and carries over to other materials less well. On such scales r²SCAN's binding energies of gases were off from measurements by -0.1 to +0.1 eV for Sn, -1.2 to -0.3 eV for Ti, -1.1 to -0.3 eV for Cr, +0.3 to +0.4 eV for Fe and +0.2 to +0.9 eV for Co (at most 0.3%), and no other element was tested. A distance between such a line and another element's has that error too, and shifts between like compounds should be surer. On the molecules by which we chose the PAW files, r²SCAN's shifts differed on average from those of all-electron PySCF, whose whole core relaxes, by 0.15 eV for Al (6%; 6 molecules; 0.09 eV in the final-state part alone), 0.09 eV for Cl (3%; 7 molecules; 0.03 eV in the final-state part alone) and 0.03 eV for O (2%; 8 molecules; 0.05 eV in the final-state part alone). In tests on a few insulators and semiconductors, a line moved by 0.03 eV on average and 0.16 at most with the holes twice as far apart, at the same coverage (21 holes, in PBEsol); by 0.03 eV on average and 0.10 at most with a thicker slab (9 holes, in PBEsol); by 0.01 eV on average and 0.08 at most with a finer k-mesh (15 holes, in PBEsol); by 0.03 eV on average and 0.13 at most with a cutoff of 600 eV and exact projectors (9 holes, in r²SCAN). Between our thin slabs of one compound, the distance of the substrate's own lines from each other varies by up to about 0.4 eV (0.7 in SrTiO₃). No shift of a surface species from a free molecule was checked against measurements, and such a one also has the error of the face's vacuum level. The lines are for this coverage, and include the field of the species in the other cells. In three PBEsol tests outside metals, a quarter of the coverage moved a line by 0.14 to 0.37 eV, or 14 to 27% of the species' change to the vacuum level. A line also depends on its structure: bonds 0.02 Å shorter moved one molecule's Hf 4f by 0.22 eV.", "substrate": {"about": "Its own lines are of a hole on one atom near the clean slab's middle, which is only 3 Å under its outermost atoms, moved by their initial-state shifts to the mean of that element's atoms there.", "binding_energy_eV": {"Al 2p3/2": {"r²SCAN": 78.69, "HSE06": 78.57, "PBEsol": 78.47}, "O 1s": {"r²SCAN": 535.34, "HSE06": 535.24, "PBEsol": 535.46}}, "electronic_permittivity_in_the_slab's_middle_in_r²SCAN": 3.2, "change_of_the_vacuum_level_from_the_clean_face's_in_r²SCAN_eV": 0.38}, "lines": [{"line": "Al 2p3/2", "atom": "Al1", "which_is": "Al in AlCl3, bonded to 3 Cl, and to 3 O of the surface", "atoms_like_it_with_itself": 1, "bond_lengths_ang": {"Cl": [2.39, 2.39, 2.39], "surface O": [1.87, 1.88, 1.88]}, "height_over_the_clean_face's_outermost_heavy_atom_ang": 1.1, "binding_energy_eV": {"r²SCAN": 80.69, "HSE06": 80.63, "PBEsol": 80.37}, "shifts": [{"from": "the substrate's own line", "eV": {"r²SCAN": 2.0, "HSE06": 2.06, "PBEsol": 1.9}, "initial-state_part_in_r²SCAN_eV": 2.01, "final-state_part_in_r²SCAN_eV": -0.01}, {"from": "free AlCl3's Al bonded to 3 Cl", "eV": {"r²SCAN": -1.95, "HSE06": -2.01, "PBEsol": -2.03}, "initial-state_part_in_r²SCAN_eV": -0.76, "final-state_part_in_r²SCAN_eV": -1.19}], "in_r²SCAN": {"bader_charge_without_and_with_the_hole_e": [2.47, 2.69], "species'_gain_of_bader_electrons_with_the_hole": 0.33, "correction_for_the_hole's_images_already_included_eV": 2.35}}, {"line": "Cl 2p3/2", "atom": "Cl2", "which_is": "Cl in AlCl3, bonded to Al, and to Al of the surface", "atoms_like_it_with_itself": 3, "bond_lengths_ang": {"Al": [2.39], "surface Al": [2.25]}, "height_over_the_clean_face's_outermost_heavy_atom_ang": 2.4, "binding_energy_eV": {"r²SCAN": 204.99, "HSE06": 204.96, "PBEsol": 204.99}, "shifts": [{"from": "free AlCl3's Cl bonded to Al", "eV": {"r²SCAN": -1.44, "HSE06": -1.47, "PBEsol": -1.45}, "initial-state_part_in_r²SCAN_eV": -0.32, "final-state_part_in_r²SCAN_eV": -1.12}], "in_r²SCAN": {"bader_charge_without_and_with_the_hole_e": [-0.82, -0.01], "species'_gain_of_bader_electrons_with_the_hole": 0.17, "correction_for_the_hole's_images_already_included_eV": 2.46}}, {"line": "O 1s", "atom": "O3", "which_is": "surface O bonded to 3 Al, and to Al of the species", "atoms_like_it_with_itself": 3, "bond_lengths_ang": {"Al": [1.81, 1.88, 2.05], "species Al": [1.88]}, "height_over_the_clean_face's_outermost_heavy_atom_ang": -0.1, "binding_energy_eV": {"r²SCAN": 536.53, "HSE06": 536.45, "PBEsol": 536.61}, "shifts": [{"from": "the substrate's own line", "eV": {"r²SCAN": 1.19, "HSE06": 1.21, "PBEsol": 1.15}, "initial-state_part_in_r²SCAN_eV": 0.95, "final-state_part_in_r²SCAN_eV": 0.24}], "in_r²SCAN": {"bader_charge_without_and_with_the_hole_e": [-1.68, -0.97], "correction_for_the_hole's_images_already_included_eV": 2.23}}, {"line": "Al 2p3/2", "atom": "Al4", "which_is": "surface Al bonded to 3 O, and to Cl of the species", "atoms_like_it_with_itself": 3, "bond_lengths_ang": {"O": [1.7, 1.71, 1.81], "species Cl": [2.25]}, "height_over_the_clean_face's_outermost_heavy_atom_ang": 0.4, "binding_energy_eV": {"r²SCAN": 79.13, "HSE06": 79.06, "PBEsol": 78.98}, "shifts": [{"from": "the substrate's own line", "eV": {"r²SCAN": 0.44, "HSE06": 0.49, "PBEsol": 0.5}, "initial-state_part_in_r²SCAN_eV": 0.15, "final-state_part_in_r²SCAN_eV": 0.29}], "in_r²SCAN": {"bader_charge_without_and_with_the_hole_e": [2.46, 2.88], "correction_for_the_hole's_images_already_included_eV": 2.26}}], "agreement_of_the_functionals": {"shifts_whose_sign_they_agree_on": 5, "shifts_whose_sign_they_disagree_on": 0, "their_mean_span": "0.08 eV, or 6% of the shifts' mean size"}, "clean_face's_top_atoms'_binding_energies_in_r²SCAN_eV": ["Al bonded to 3 O, 0.0 Å deep: 79.04", "O bonded to 3 Al, 0.1 Å deep: 535.48", "Al bonded to 6 O, 1.0 Å deep: 78.19", "Al bonded to 6 O, 1.3 Å deep: 78.65"], "structure": {"about": "In Å, with z along the outward normal. The atoms with lines are numbered, and the rest of the species and the slab's nearest atoms follow.", "cell_ang": [[12.576, 0.0, 0.0], [-6.288, 10.891, 0.0], [0.0, 0.0, 20.0]], "atoms": ["Al1 0.00 0.00 0.00", "Cl2 1.87 0.62 1.35", "O3 1.34 -0.50 -1.21", "Al4 -1.85 2.09 -0.73", "Cl -0.40 -1.93 1.35", "Cl -1.48 1.31 1.35", "O -2.07 3.70 -1.24", "O -3.05 1.03 -1.31", "O -0.24 1.41 -1.21", "Al 2.73 0.55 -0.73", "Al 1.78 -2.08 -2.13", "O -1.10 -0.92 -1.21", "Al 0.00 0.00 -2.68", "Al -0.89 -2.65 -0.73", "O 0.41 -1.59 -3.44", "O 2.89 -1.10 -3.37", "O 0.64 -3.16 -1.31", "O 1.17 1.15 -3.44", "O 3.29 -2.48 -1.23", "O 2.42 2.13 -1.31", "O 4.24 -0.06 -1.24", "Al -3.58 4.14 -2.11", "O -4.71 3.04 -1.24", "Al -2.69 -0.51 -2.13", "O -3.32 2.71 -3.41", "O -0.49 3.04 -3.37", "O 0.50 4.08 -1.23", "Al 0.90 2.58 -2.13", "Al -4.48 1.56 -2.40", "O -1.58 0.44 -3.44"]}, "run_times": ["the ground state of a slab in VASP, in PBEsol and then r²SCAN and then HSE06, with its answer to a field (144 atoms): 1,700 s on 16 vCPUs (AMD EPYC).", "a core hole of a slab in VASP, in PBEsol and then r²SCAN and then HSE06, 4 runs (144 atoms): 670 to 844 s each on 16 vCPUs (AMD EPYC, Intel Xeon)."]}